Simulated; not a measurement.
{"property": "how strain changes a hop's barrier", "host": "zinc-blende GaP", "formula": "GaP", "defect": "an interstitial Hf", "symbol": "Hf_i", "method": "Plane-wave PAW DFT, in a supercell of 256 sites with one k-point away from Γ, Gaussian smearing of 0.01 eV and no symmetry, at 0 K and without vibrations, dispersion or spin–orbit coupling. The starts are the lowest form and the highest saddle of the lowest path for long-range travel that a search with elastic bands had found in r²SCAN, without strain and with an older build. r²SCAN relaxed the atoms to 0.005 eV/Å without strain, and to 0.01 at each strain of the series. The saddle, to twice those forces, came from a minimum-mode search that tested its curvature and order once but not its ends, and was mostly followed by relaxations across that mode and our own Newton steps along it. HSE06 and PBEsol each moved the atoms again, without strain. Each method has its own lattice and elastic constants, and its cutoff's middle is 450 eV in r²SCAN, 390 eV in HSE06 and 390 eV in PBEsol. Each relaxed cell was searched for lower electronic states. A strained one starts from the unstrained structure and magnetic order, so another form may come lower under strain. Dipoles come from the stress less the perfect supercell's, averaged over the defect's own symmetry. Charged formation energies have Kumagai and Oba's correction, with r²SCAN's static permittivity and its slope in the strain. Their dipoles take the band edge's own slope, in place of the program's estimated offset. A barrier is a plain difference of energies.", "known_error": "This kind missed its check against measurements. The main methods missed five measured migration volumes, all small, by 93% of their mean size on average. Only one was in a host with a gap, germanium, where r²SCAN has the right sign but over twice the size. No saddle's anisotropy was checked. A migration volume can depend on the supercell's size, mostly in oxides and Ge. In r²SCAN a larger supercell changed 13 of 77 migration volumes by over 10% and 0.5 Å³, with a median of 19% among those. Ten of them were among the 32 in oxides, and two among the five in Ge.", "definitions": "Strain and stress are positive in tension. The conventional cell's a lies along x and its b in the plane of x and y, and tensors are listed as xx, yy, zz, yz, xz and xy. The elastic dipole is minus the formation energy's slope in the strain, with the atoms' chemical potentials fixed. The relaxation volume is that energy's slope in the pressure, where 1 Å³ is 6.24 meV/GPa. It's the crystal's change of volume at a fixed number of sites. An atom's listed neighbours are only its nearest, and may leave out bonds that are over about a tenth longer. A charged defect's values depend on where its electrons go, and have the Fermi level tied to the valence band's top unless they name the conduction band. Where a strain splits either edge, dipoles and slopes take its mean. The barrier is the saddle's energy over the lowest form's, which needn't lie beside it, and leaves out the defect's formation. The migration dipole is the saddle's less the mean over the lowest form's orientations, and a positive migration volume means that pressure raises the barrier. Under biaxial strain the crystal is a film on the named plane with a free face, and under uniaxial stress a bar along the named direction with free sides, both by linear elasticity. Slopes are for the printed orientation under each equivalent plane or direction. The series takes at each sign the one that lowers the energy most, as if the defect could turn, and does so for the form and the saddle separately, so it gives the easiest copy of this hop, which needn't be enough for long-range travel. The barrier's slopes hold only while a strain splits the lowest form's orientations by less than kT.", "notes": ["This charge needn't be the stable one at a given Fermi level."], "host_crystal": {"space_group": "F-43m", "a_b_c_Å": {"r²SCAN": [5.452, 5.452, 5.452], "HSE06": [5.465, 5.465, 5.465], "PBEsol": [5.438, 5.438, 5.438]}, "volume_per_atom_Å3": {"r²SCAN": 20.26, "HSE06": 20.4, "PBEsol": 20.1}, "bulk_modulus_GPa": {"r²SCAN": 88, "HSE06": 88, "PBEsol": 85}, "elastic_constants_in_r²SCAN_GPa": {"C11": 142, "C12": 61, "C44": 73}, "band_gap_eV": {"r²SCAN": 1.85, "HSE06": 2.27, "PBEsol": 1.46}, "gap_under_pressure_meV_per_GPa": {"r²SCAN": -19.1, "HSE06": -20.1, "PBEsol": -21.1}}, "lowest_form": {"charge": 4, "net_spin_μB": 0, "structure_in_r²SCAN": {"point_group_within_0.04_Å": "-43m", "in_words": "One Hf lies between the sites, with 4 P at 2.43 Å and 6 Ga at 2.96 Å.", "nearest_atoms_Å": ["Hf 0.00 0.00 0.00", "P -1.41 -1.41 1.41", "P 1.41 1.41 1.41", "P 1.40 -1.41 -1.41", "P -1.41 1.41 -1.40", "Ga 0.00 0.00 2.96", "Ga 0.00 0.00 -2.96", "Ga 0.00 -2.96 0.00", "Ga -2.96 0.00 0.00", "Ga 2.96 0.00 0.00", "Ga 0.00 2.96 0.00"]}, "Bader_charges_and_volumes_in_r²SCAN": "Hf +1.73 e and 13.8 Å³; the perfect host's Ga +0.92 e and 14.7 Å³; the perfect host's P -0.92 e and 25.8 Å³", "elastic_dipole_eV": {"r²SCAN": [19.6, 19.6, 19.6, 0.0, 0.0, 0.0], "HSE06": [19.7, 19.7, 19.7, 0.0, 0.0, 0.0], "PBEsol": [18.3, 18.3, 18.3, 0.0, 0.0, 0.0]}, "relaxation_volume_Å3": {"r²SCAN": 35.8, "HSE06": 35.9, "PBEsol": 34.5}, "relaxation_volume_with_the_Fermi_level_at_the_conduction_band_Å3": {"r²SCAN": 23.5, "HSE06": 23.1, "PBEsol": 21.0}}, "saddle": {"charge": 4, "net_spin_μB": 0, "structure_in_r²SCAN": {"point_group_within_0.04_Å": "3m", "in_words": "One Hf lies between the sites, with 3 P at 2.43 Å and 3 Ga at 2.71 Å. The host's other largest moves are Ga by 0.44 Å, Ga by 0.44 Å and Ga by 0.44 Å.", "nearest_atoms_Å": ["Hf 0.00 0.00 0.00", "P 2.17 0.77 0.77", "P -0.77 0.77 -2.17", "P -0.77 -2.17 0.77", "Ga 0.77 -0.77 2.48", "Ga -2.48 -0.77 -0.77", "Ga 0.77 2.48 -0.77"]}, "Bader_charges_and_volumes_in_r²SCAN": "Hf +1.76 e and 14.4 Å³", "elastic_dipole_eV": {"r²SCAN": [20.5, 20.5, 20.5, -4.3, 4.3, 4.3], "HSE06": [20.5, 20.5, 20.5, -4.3, 4.3, 4.3], "PBEsol": [19.2, 19.2, 19.2, -4.2, 4.2, 4.2]}, "relaxation_volume_Å3": {"r²SCAN": 37.5, "HSE06": 37.4, "PBEsol": 36.2}, "relaxation_volume_with_the_Fermi_level_at_the_conduction_band_Å3": {"r²SCAN": 25.3, "HSE06": 24.5, "PBEsol": 22.7}}, "hop": {"largest_moves_between_its_ends": "Hf by (-1.4, 1.4, 1.4) Å", "barrier_eV": {"r²SCAN": 2.33, "HSE06": 2.42, "PBEsol": 2.23}, "migration_dipole_eV": {"r²SCAN": [0.9, 0.9, 0.9, -4.3, 4.3, 4.3], "HSE06": [0.8, 0.8, 0.8, -4.3, 4.3, 4.3], "PBEsol": [0.9, 0.9, 0.9, -4.2, 4.2, 4.2]}, "migration_volume_Å3": {"r²SCAN": 1.7, "HSE06": 1.4, "PBEsol": 1.7}, "slopes_of_the_barrier": {"meV_per_%_of_biaxial_strain": {"(0 0 1), (0 1 0), (1 0 0)": {"r²SCAN": -11, "HSE06": -9, "PBEsol": -10}}, "meV_per_%_of_strain_under_uniaxial_stress": {"[1 1 0], [0 1 -1], [1 0 1]": {"r²SCAN": -49, "HSE06": -48, "PBEsol": -48}, "[1 -1 0], [1 0 -1], [0 1 1]": {"r²SCAN": 38, "HSE06": 40, "PBEsol": 38}}}, "classical_rates_with_an_assumed_prefactor_of_1e13_per_s": {"at_400_°C": {"log10_of_hops_per_s": {"r²SCAN": -4.4, "HSE06": -5.1, "PBEsol": -3.7}, "factor_at_1_GPa_of_pressure": {"r²SCAN": 0.83, "HSE06": 0.86, "PBEsol": 0.83}, "range_of_the_methods_in_decades": 1.4}}}, "agreement_of_the_methods": "Each of the defect's volumes and slopes has 3 methods. Of the 8 that aren't close to zero, they agree on every sign, and their range is a median 7% of the largest size. With r²SCAN in a supercell of 512 sites with its own shape and k-point, the migration volume is 1.5 Å³ against 1.7, which differs by 1% of the host's volume per atom. Its dipole's components change by up to 0.1 eV and its principal values by 0.3, of at most 7.6. The barrier there is 2.31 eV against 2.33, a change of 0.9%.", "series_in_r²SCAN": {"hydrostatic_pressure": {"volume_change_%": [-1.5, 0.0, 1.5], "pressure_GPa": [1.36, 0.0, -1.27], "lowest_form": {"mean_distance_from_Hf_to_its_4_nearest_P_Å": [2.427, 2.433, 2.44]}, "saddle": {"mean_distance_from_Hf_to_its_3_nearest_P_Å": [2.423, 2.429, 2.435]}, "barrier_eV": [2.34, 2.326, 2.312]}, "biaxial_strain_on_(0 0 1)_unless_another_is_named": {"strain_%": [-2.0, -1.0, 0.0, 1.0, 2.0], "stress_GPa": [-3.24, -1.57, 0.0, 1.46, 2.83], "volume_change_per_unit_strain": 1.15, "lowest_form": {"mean_distance_from_Hf_to_its_4_nearest_P_Å": [2.423, 2.429, 2.433, 2.438, 2.444]}, "saddle": {"mean_distance_from_Hf_to_its_3_nearest_P_Å": [2.421, 2.425, 2.429, 2.433, 2.438]}, "barrier_eV": [2.325, 2.331, 2.326, 2.31, 2.282]}, "uniaxial_stress_along_[1 1 0]_unless_another_is_named": {"strain_%": [-1.0, 0.0, 1.0], "stress_GPa": [-1.52, 0.0, 1.45], "volume_change_per_unit_strain": 0.56, "lowest_form": {"mean_distance_from_Hf_to_its_4_nearest_P_Å": [2.431, 2.433, 2.436]}, "saddle": {"direction": ["[1 -1 0]", null, "[1 1 0]"], "mean_distance_from_Hf_to_its_3_nearest_P_Å": [2.429, 2.429, 2.434]}, "barrier_eV": [2.284, 2.326, 2.277]}}, "run_times": ["r²SCAN relaxation and search for lower states of the perfect supercell, in the DFT code, 2 runs (256 to 512 atoms): 176 to 1,261 s each on 32 vCPUs (AMD EPYC).", "r²SCAN relaxation and search for lower states, in the DFT code, 2 runs (257 to 513 atoms): 398 to 2,350 s each on 32 vCPUs (AMD EPYC 9755).", "r²SCAN relaxations and searches for lower states under strain of the perfect supercell, in the DFT code, 4 runs (256 atoms): 316 to 649 s each on 32 vCPUs (AMD EPYC).", "r²SCAN relaxations and searches for lower states under strain, in the DFT code (257 atoms): 2,770 s on 32 vCPUs (AMD EPYC 9755).", "r²SCAN saddle search and search for lower states, in the DFT code, 2 runs (257 to 513 atoms): 1,387 to 2,631 s each on 32 vCPUs (AMD EPYC 9755).", "r²SCAN saddle searches and searches for lower states under strain, in the DFT code (257 atoms): 2,740 s on 32 vCPUs (Intel Xeon 6975P-C).", "HSE06 relaxation and search for lower states of the perfect supercell, in the DFT code (256 atoms): 56 s on one H200.", "HSE06 relaxation and search for lower states, in the DFT code (257 atoms): 61 s on one H100.", "HSE06 saddle search and search for lower states, in the DFT code (257 atoms): 92 s on one H100.", "PBEsol relaxation and search for lower states of the perfect supercell, in the DFT code (256 atoms): 196 s on 16 vCPUs (AMD EPYC).", "PBEsol relaxation and search for lower states, in the DFT code (257 atoms): 312 s on 16 vCPUs (Intel Xeon 6975P-C).", "PBEsol saddle search and search for lower states, in the DFT code (257 atoms): 373 s on 16 vCPUs (Intel Xeon 6975P-C)."]}